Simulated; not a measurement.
{"formula": "AgPb2Cl6", "space_group": "P4_2/mnm", "property": "plasma frequency and Fermi velocity", "method": {"name": "r²SCAN+rVV10", "program": "The DFT code and BoltzTraP2 26.3.1", "known_error": "In our tests on 28 metals, its plasma frequencies missed the measured ones by 13% in the median and were mostly too high, most of all in the magnets Fe and FeSn, at 1.7 and 2.6 times the measured."}, "notes": ["BoltzTraP2 interpolated the bands from 720 irreducible k-points. The sums over the Fermi surface are at 300 K, without spin–orbit coupling. The plasma frequency is Drude's, unscreened. All electrons are taken to have one mean free path λ, which isn't calculated. Correlations that make electrons heavier are left out."], "caution": "The crystal's structure or ground state is in some doubt; see the notes after the results.", "structure": {"cell": {"a": 6.487, "c": 12.448}, "sites": [["Ag", "2a", 0, 0, 0], ["Pb", "4e", 0, 0, 0.3331], ["Cl", "4f", 0.2938, 0.2938, 0], ["Cl", "8j", 0.3048, 0.3048, 0.3488]], "relaxed_in": "r²SCAN+rVV10", "starting_structure": "a calculated one from the Alexandria database"}, "values": {"plasma_frequency_eV": 1.49, "rms_fermi_velocity_1e5_m_per_s": 1.93, "resistivity_times_mean_free_path_1e-16_ohm_m2": 48.6, "lowest_plasma_frequency_eV": 0.49, "highest_plasma_frequency_eV": 1.8, "resistivity_times_mean_free_path_along_best_axis_1e-16_ohm_m2": 34.0, "resistivity_times_mean_free_path_along_worst_axis_1e-16_ohm_m2": 349}, "ground_state": {"method": "r²SCAN+rVV10", "program": "dft", "energy_above_hull_meV_per_atom": 86, "magnetic_order": "none"}, "notes_on_the_results": {"notes": ["The plasma frequency is 1.80 eV in the ab plane and 0.49 along c, with a root mean square of 1.49. On their own k-mesh, these sums have 0.67 states per eV and atom at the Fermi level.", "The resistivity times λ is 34.0 × 10⁻¹⁶ Ω m² in the ab plane and 349 along c, with a harmonic mean of 48.6.", "The remaining notes are on the crystal's structure and ground state.", "In our runs, under 1% of the halogen-rich crystals that began from a measured structure were metals without moments. So the real crystal may distort, split its valences or take moments, and have a gap, though HSE06 seldom opened one in such a metal's own structure."]}, "run_times": {"this_property": ["r²SCAN+rVV10 single point with band energies, 9 runs (18 atoms, 100 k-points): from 13 s (bands at 24 k-points) to 91 s (bands at 320 k-points) on 16 vCPUs (Intel Xeon), summing to 6.5 min.", "BoltzTraP2, band interpolation and Boltzmann transport, 5 runs (18 atoms, 4 bands): from 2 s (24 irreducible k-points) to 5 s (720 irreducible k-points) on 4 vCPUs (AMD EPYC), summing to 15 s.", "Together these used 1.8 vCPU-hours."]}}